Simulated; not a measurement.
{"material": "amorphous Fe₇₇B₂₃", "nominal_atomic_percent": {"B": 23.0, "Fe": 77.0}, "how_its_cells_were_made": "The learned potential PET-OMat-S 1.0 cooled 4 melts of about 100 atoms (starting temperature 2400 to 2600 K) at 66 to 72 K/ps, with its pressure corrected to DFT's, to 45% of their starting temperature, and then to 300 K in a few ps. VASP, in r²SCAN at one k-point, with collinear spin from a ferromagnetic start, then relaxed each glass's atoms and volume at 0 K. So fast a quench leaves more disorder than a real glass has, and the composition may really crystallise or unmix.", "cell": "Number 1 of 4. One cell's values scatter about the glass's.", "atoms_in_the_cell": {"B": 22, "Fe": 75}, "structure": {"method": "A learned potential's quench, relaxed in r²SCAN by VASP.", "cubic_cell_side_angstrom": 10.018, "positions_angstrom": {"B": [[6.15, 5.19, 8.55], [4.91, 5.75, 7.44], [6.13, 4.18, 2.76], [1.31, 5.78, 5.08], [2.97, 8.85, 7.02], [8.88, 2.77, 0.06], [8.64, 2.05, 8.43], [9.03, 2.0, 4.79], [8.0, 4.81, 7.5], [5.15, 7.9, 3.84], [4.19, 9.38, 3.34], [9.18, 3.06, 3.28], [4.56, 6.52, 1.07], [2.89, 3.37, 3.57], [6.42, 5.03, 4.27], [0.07, 9.63, 6.48], [0.83, 3.66, 6.89], [9.92, 9.61, 9.65], [5.75, 1.95, 5.36], [6.47, 0.75, 1.71], [9.16, 8.24, 3.47], [4.03, 4.56, 6.37]], "Fe": [[2.13, 7.29, 8.34], [0.05, 2.15, 1.65], [1.3, 7.51, 3.35], [3.66, 4.38, 1.87], [6.36, 1.54, 7.75], [2.18, 6.13, 1.2], [0.99, 4.58, 2.98], [9.71, 3.91, 8.46], [9.22, 4.55, 1.01], [1.43, 9.71, 8.1], [3.58, 8.43, 5.06], [8.31, 1.12, 3.02], [6.13, 4.17, 6.53], [9.91, 9.93, 4.46], [7.73, 9.02, 2.09], [1.21, 7.96, 5.87], [5.13, 6.0, 2.93], [8.82, 0.15, 7.96], [2.1, 9.9, 3.15], [9.58, 6.44, 4.39], [4.66, 7.89, 7.6], [7.18, 3.01, 4.31], [9.78, 3.99, 5.08], [3.84, 5.7, 9.33], [7.25, 7.26, 3.74], [8.11, 2.89, 6.56], [9.47, 6.87, 1.84], [3.92, 0.47, 8.55], [8.08, 0.81, 0.22], [2.08, 0.3, 0.38], [2.25, 3.78, 5.5], [5.99, 0.21, 3.78], [4.75, 3.58, 8.4], [0.19, 1.72, 6.53], [3.68, 8.28, 0.01], [7.87, 5.5, 5.54], [0.39, 1.58, 9.39], [8.28, 8.25, 9.94], [1.48, 3.79, 0.31], [5.21, 6.3, 5.38], [6.28, 8.43, 5.56], [4.23, 0.36, 1.53], [7.3, 3.5, 9.01], [1.08, 8.11, 0.39], [2.26, 4.62, 8.01], [3.74, 1.37, 4.22], [5.91, 7.12, 9.52], [7.63, 0.59, 5.65], [7.46, 2.9, 1.67], [5.59, 8.34, 1.86], [5.72, 1.91, 0.08], [8.66, 8.19, 5.78], [4.05, 2.41, 6.51], [10.01, 5.77, 6.88], [10.0, 9.61, 1.9], [2.2, 0.48, 5.92], [8.25, 4.93, 3.13], [5.73, 4.5, 0.59], [3.06, 5.69, 3.99], [5.09, 2.41, 2.41], [6.8, 9.09, 7.77], [7.07, 6.32, 1.49], [0.46, 5.97, 9.48], [7.06, 6.74, 7.32], [8.07, 5.86, 9.32], [5.92, 9.54, 9.87], [4.72, 3.8, 4.47], [1.06, 2.05, 4.03], [2.93, 6.36, 6.38], [2.13, 2.23, 7.97], [3.48, 2.58, 0.05], [2.41, 2.12, 2.07], [4.88, 0.18, 6.28], [3.37, 7.8, 2.4], [9.68, 7.94, 8.04]]}}, "density": {"method": "The volume that VASP's r²SCAN gave after the learned potential's quench.", "known_error": "Against 31 measured amorphous metals it was 3% high on average, and its root-mean-square error in a change was 9%.", "g_per_cm3": 7.31}}